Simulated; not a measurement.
{"formula": "Pr3NbO4Cl6", "space_group": "P6_3/m", "property": "phonon spectrum", "method": {"name": "harmonic phonons by finite displacements in r²SCAN", "program": "Our DFT code for the forces and phonopy 4.13 for the interpolation, with our own scripts for the force constants and sums", "known_error": "In our tests of r²SCAN, 11 of 136 crystals with a measured structure had an imaginary mode, and in 7 crystals whose lowest mode was at 20i to 73i cm⁻¹, VASP's lay within 9 cm⁻¹ of it."}, "notes": ["The force constants are from frozen waves at 4 distinct wavevectors, on a superlattice that is at least 7 Å across.", "The LO–TO splitting is from Born charges and ε∞ found by perturbation theory in our DFT code with r²SCAN.", "The zone's boundary is listed only where a wave doubles the cell.", "The dispersion's lines are in the reciprocal axes of the conventional cell, and run from Γ up to the wave that doubles the primitive cell. A point with * is interpolated, which is least sure for the lowest branches, and can make a real mode imaginary. At ζ = 0 the longitudinal modes have their shift for that direction. On a superlattice under 10 Å across, a low mode with * can be off by half or more, as one was in our test of HfVGe.", "A negative frequency is an imaginary one.", "Our tests of these vibrations against measurement had no crystal with a partly filled 4f shell in the core.", "The remaining notes are on the crystal's structure and ground state.", "Pr is calculated as trivalent, with its 4f electrons held in the core, so their moment and levels are left out. Its PAW file is pslibrary's, regenerated with an added f projector that was set by agreement with VASP.", "Pr's filled 4f level can really lie above the anions' bands, and narrow the gap greatly.", "The gap in r²SCAN is usually too narrow, unless a real 4f level lies inside it."], "caution": "Some of these results are doubtful; see the notes after them.", "values": {"has_imaginary_modes": true, "most_imaginary_frequency_cm-1": -108, "most_imaginary_at": "Γ", "highest_frequency_cm-1": 876, "optical_frequencies_at_gamma_cm-1": [-108, -107, 45, 45, 60, 63, 76, 82, 82, 82, 82, 86, 86, 102, 104, 104, 109, 109, 109, 128, 130, 130, 133, 133, 133, 136, 138, 138, 144, 144, 147, 152, 152, 154, 169, 169, 170, 170, 177, 177, 178, 179, 185, 188, 188, 193, 208, 209, 209, 209, 209, 224, 224, 228, 228, 228, 239, 249, 254, 260, 260, 263, 263, 266, 267, 352, 352, 359, 359, 412, 412, 413, 413, 537, 537, 705, 705, 707, 707, 794, 798], "frequencies_at_zone_boundary_cm-1": {"M": [-108, -107, 26, 35, 36, 47, 52, 52, 55, 65, 71, 73, 77, 77, 92, 93, 96, 103, 104, 109, 118, 120, 123, 126, 132, 132, 134, 134, 138, 138, 141, 145, 146, 147, 161, 164, 167, 169, 169, 174, 178, 178, 179, 181, 182, 185, 187, 188, 195, 204, 207, 210, 211, 213, 219, 225, 227, 233, 244, 248, 252, 252, 259, 261, 265, 265, 266, 266, 353, 358, 358, 359, 412, 412, 413, 413, 537, 537, 693, 703, 725, 756, 796, 797], "L": [10, 10, 16, 16, 61, 61, 81, 81, 83, 83, 84, 84, 112, 112, 118, 118, 125, 125, 131, 131, 136, 136, 145, 145, 145, 145, 148, 148, 162, 162, 165, 165, 174, 174, 176, 176, 182, 182, 183, 183, 186, 186, 190, 190, 191, 191, 195, 195, 205, 205, 210, 210, 215, 215, 232, 232, 234, 234, 239, 239, 245, 245, 251, 251, 297, 297, 297, 297, 321, 321, 476, 476, 482, 482, 482, 482, 584, 584, 648, 648, 648, 648, 876, 876], "A": [13, 13, 13, 13, 57, 57, 83, 83, 84, 84, 84, 84, 114, 114, 114, 114, 125, 125, 135, 135, 135, 135, 145, 145, 145, 145, 147, 147, 167, 167, 168, 168, 168, 168, 178, 178, 182, 182, 182, 182, 185, 185, 185, 185, 188, 188, 196, 196, 213, 213, 213, 213, 213, 213, 229, 229, 229, 229, 246, 246, 246, 246, 248, 248, 297, 297, 297, 297, 321, 321, 477, 477, 482, 482, 482, 482, 584, 584, 648, 648, 648, 648, 876, 876]}, "dispersion_cm-1": {"(ζ, 0, 0)": {"ζ = 0": [-108, -107, 0, 0, 0, 45, 45, 60, 63, 76, 82, 82, 82, 83, 86, 86, 102, 104, 104, 109, 109, 111, 128, 130, 130, 133, 133, 133, 136, 138, 144, 144, 147, 152, 152, 154, 169, 169, 170, 170, 177, 177, 178, 179, 185, 188, 188, 193, 197, 208, 209, 209, 209, 210, 224, 228, 228, 228, 239, 249, 251, 254, 260, 260, 263, 263, 266, 267, 352, 357, 359, 359, 412, 412, 413, 413, 537, 537, 705, 705, 707, 759, 794, 798], "ζ = 1/4*": [-108, -107, 15, 21, 31, 43, 48, 56, 57, 72, 77, 78, 79, 80, 90, 90, 98, 103, 104, 108, 114, 114, 125, 129, 132, 133, 134, 134, 136, 140, 142, 144, 147, 149, 156, 157, 167, 168, 171, 173, 177, 178, 179, 180, 184, 185, 187, 191, 197, 205, 208, 210, 211, 212, 221, 226, 227, 231, 241, 250, 251, 253, 259, 261, 264, 264, 266, 267, 353, 357, 359, 359, 412, 412, 413, 413, 537, 537, 696, 704, 719, 758, 795, 798], "ζ = 1/2": [-108, -107, 26, 35, 36, 47, 52, 52, 55, 65, 71, 73, 77, 77, 92, 93, 96, 103, 104, 109, 118, 120, 123, 126, 132, 132, 134, 134, 138, 138, 141, 145, 146, 147, 161, 164, 167, 169, 169, 174, 178, 178, 179, 181, 182, 185, 187, 188, 195, 204, 207, 210, 211, 213, 219, 225, 227, 233, 244, 248, 252, 252, 259, 261, 265, 265, 266, 266, 353, 358, 358, 359, 412, 412, 413, 413, 537, 537, 693, 703, 725, 756, 796, 797]}, "(ζ, ζ, 0)": {"ζ = 0": [-108, -107, 0, 0, 0, 45, 45, 60, 63, 76, 82, 82, 82, 83, 86, 86, 102, 104, 104, 109, 109, 111, 128, 130, 130, 133, 133, 133, 136, 138, 144, 144, 147, 152, 152, 154, 169, 169, 170, 170, 177, 177, 178, 179, 185, 188, 188, 193, 197, 208, 209, 209, 209, 210, 224, 228, 228, 228, 239, 249, 251, 254, 260, 260, 263, 263, 266, 267, 352, 357, 359, 359, 412, 412, 413, 413, 537, 537, 705, 705, 707, 759, 794, 798], "ζ = 1/3*": [-108, -108, 36, 36, 37, 42, 42, 57, 62, 66, 66, 69, 82, 82, 87, 87, 94, 96, 115, 116, 116, 120, 120, 130, 132, 133, 133, 133, 134, 134, 141, 146, 146, 161, 163, 163, 165, 165, 165, 176, 178, 178, 179, 179, 184, 184, 185, 186, 202, 203, 203, 210, 210, 213, 220, 220, 230, 235, 246, 246, 252, 252, 258, 263, 263, 266, 266, 266, 353, 358, 358, 359, 412, 413, 413, 413, 537, 537, 690, 715, 715, 756, 797, 797], "ζ = 1/2": [-108, -107, 26, 35, 36, 47, 52, 52, 55, 65, 71, 73, 77, 77, 92, 93, 96, 103, 104, 109, 118, 120, 123, 126, 132, 132, 134, 134, 138, 138, 141, 145, 146, 147, 161, 164, 167, 169, 169, 174, 178, 178, 179, 181, 182, 185, 187, 188, 195, 204, 207, 210, 211, 213, 219, 225, 227, 233, 244, 248, 252, 252, 259, 261, 265, 265, 266, 266, 353, 358, 358, 359, 412, 412, 413, 413, 537, 537, 693, 703, 725, 756, 796, 797]}, "(0, 0, ζ)": {"ζ = 0": [-107, 0, 0, 0, 45, 45, 56, 60, 63, 76, 82, 82, 82, 82, 86, 86, 102, 104, 104, 109, 109, 109, 128, 130, 130, 133, 133, 136, 138, 138, 144, 144, 147, 147, 152, 152, 155, 169, 169, 170, 170, 177, 177, 178, 179, 185, 188, 188, 193, 208, 209, 209, 209, 209, 224, 224, 228, 228, 228, 239, 249, 254, 260, 260, 263, 263, 267, 352, 352, 359, 359, 412, 412, 413, 413, 486, 537, 577, 705, 705, 707, 707, 794, 798], "ζ = 1/4*": [45, 45, 55, 55, 59, 71, 71, 72, 82, 85, 85, 95, 97, 97, 109, 109, 114, 120, 120, 124, 124, 127, 127, 130, 135, 135, 148, 148, 149, 158, 158, 161, 161, 162, 170, 170, 171, 172, 183, 185, 185, 187, 188, 192, 192, 194, 194, 199, 205, 205, 211, 211, 212, 218, 219, 219, 222, 222, 242, 248, 250, 251, 251, 252, 252, 252, 318, 318, 320, 320, 424, 457, 457, 460, 460, 485, 570, 594, 674, 674, 675, 675, 829, 831], "ζ = 1/2": [13, 13, 13, 13, 57, 57, 83, 83, 84, 84, 84, 84, 114, 114, 114, 114, 125, 125, 135, 135, 135, 135, 145, 145, 145, 145, 147, 147, 167, 167, 168, 168, 168, 168, 178, 178, 182, 182, 182, 182, 185, 185, 185, 185, 188, 188, 196, 196, 213, 213, 213, 213, 213, 213, 229, 229, 229, 229, 246, 246, 246, 246, 248, 248, 297, 297, 297, 297, 321, 321, 477, 477, 482, 482, 482, 482, 584, 584, 648, 648, 648, 648, 876, 876]}}, "density_of_states": {"bin_width_cm-1": 50, "percent_of_modes": [4, 12, 19, 22, 16, 5, 4, 1, 2, 4, 1, 2, 1, 3, 1, 0, 1, 1], "percent_imaginary": 0.4}, "mean_frequency_cm-1": null, "zero_point_energy_meV_per_atom": null, "vibrational_entropy_J_per_K_mol_atoms": null, "isochoric_heat_capacity_J_per_K_mol_atoms": null}, "structure": {"cell": {"a": 12.829, "c": 3.978}, "sites": [["Pr", "6h", 0.3966, 0.115, 0.25], ["Nb", "2c", "1/3", "2/3", 0.25], ["O", "2d", "2/3", "1/3", 0.25], ["O", "6h", 0.2012, 0.6925, 0.25], ["Cl", "6h", 0.1018, 0.2479, 0.25], ["Cl", "6h", 0.4445, 0.3734, 0.25]], "relaxed_in": "r²SCAN", "starting_structure": "a calculated one from the Materials Project"}, "ground_state": {"method": "r²SCAN", "program": "our DFT code", "energy_above_hull_meV_per_atom": 9, "magnetic_order_without_4f_moments": "none"}, "notes_on_the_results": {"notes": ["There are imaginary modes at 2 of the 4 wavevectors that were calculated. The lowest calculated mode is 108i cm⁻¹ at Γ. It has 86% of its kinetic energy on Nb, and moves the atoms mostly along c. Nb moves furthest. So the crystal would distort at 0 K, unless zero-point motion prevents it. Heat can make such a structure stable, which harmonic phonons can't show.", "The optical frequencies at Γ are without the shift of the longitudinal modes, which takes none above the highest.", "The sums over the modes don't count as values, since they need every mode to be real. With every imaginary mode, which is 0.4% of all, taken as a real one of the same size, the sums over the zone give a mean frequency of 236 cm⁻¹, a zero-point energy of 43.9 meV per atom, and at 298 K an entropy of 29.7 and a heat capacity of 21.8 J/(K·mol of atoms). The lowest gap in the spectrum runs from 486 to 537 cm⁻¹."]}, "run_times": {"this_property": ["Our DFT code, r²SCAN single point (28 atoms, 24 k-points): 36 s on 4 vCPUs (AMD EPYC).", "Our DFT code, r²SCAN single point, 76 runs: from 11 s (28 atoms, 24 k-points) to 48 s (56 atoms, 12 k-points) on 16 vCPUs, summing to 34 min.", "Our DFT code, r²SCAN DFPT permittivity and Born charges with their ground state (28 atoms, 24 k-points, 128-point k-mesh for the field's response in a reduced basis): 7.9 min on 16 vCPUs (Intel Xeon).", "phonopy, phonon spectrum and thermal properties from given force constants (28 atoms): 7 s on 4 vCPUs (AMD EPYC).", "phonopy, phonon density of states from given force constants (28 atoms): 4 s on 4 vCPUs (AMD EPYC).", "phonopy, phonon dispersion from given force constants (28 atoms): 2 s on 4 vCPUs (AMD EPYC).", "Together these used 11 vCPU-hours."]}}